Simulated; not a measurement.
{"formula": "CoVO3", "space_group": "P-1", "property": "electric field gradients and quadrupole couplings", "method": {"name": "r²SCAN+U (U = 2.3 eV on Co and 1 eV on V)", "program": "dft", "known_error": "In our tests on 74 crystals, none a known magnet or with a U, 83 quadrupole couplings lay typically 10% from the measured ones, but small ones can be far off, and in four salts with nearly degenerate d orbitals Fe's Mössbauer splittings were mostly 1.6 to 3 times too large."}, "notes": ["The gradients are for atoms at rest. Vzz is the tensor's principal value of largest size. A coupling is the size of eQVzz/h, for the isotope's tabulated quadrupole moment Q (Stone, IAEA, INDC(NDS)-0833, 2021). A site's number counts its element's sites in the structure's order.", "The gradients are those of the magnetic state, whose order, uneven filling of the orbitals or slight distortion can give a site a gradient or an asymmetry that the structure's symmetry forbids. Where it makes a site's atoms differ, the largest is given. An NQR line leaves out the hyperfine field of that order, which would split it.", "The remaining notes are on the crystal's structure and ground state.", "In our tests on oxides, the gap in r²SCAN with a U missed measured ones by 0.5 eV on average, and was about as often too wide as too narrow.", "r²SCAN+U can choose the wrong magnetic order, or give one to a crystal that really has none."], "caution": "Some of these results are doubtful; see the notes after them.", "structure": {"cell": {"a": 4.921, "b": 5.04, "c": 5.415, "alpha": 62.44, "beta": 89.76, "gamma": 61.57}, "sites": [["Co", "2i", 0.1501, 0.2126, 0.4295], ["V", "2i", 0.3553, 0.7841, 0.0524], ["O", "2i", 0.0738, 0.7111, 0.2341], ["O", "2i", 0.2696, 0.6685, 0.7652], ["O", "2i", 0.4648, 0.9857, 0.2386]], "relaxed_in": "r²SCAN+U (U = 2.3 eV on Co and 1 eV on V)", "starting_structure": "a calculated one from the Materials Project"}, "values": {"sites": {"Co": {"Vzz_1e21_V_per_m2": 9.23, "asymmetry": 0.38, "isotope": "59Co", "quadrupole_coupling_size_MHz": 93.7, "highest_NQR_line_MHz": 19.8}, "V": {"Vzz_1e21_V_per_m2": 4.09, "asymmetry": 0.52, "Vzz_axis": "at 16° to its shortest bond (to O)", "isotope": "51V", "quadrupole_coupling_size_MHz": 5.15, "highest_NQR_line_MHz": 1.07}, "O1": {"Vzz_1e21_V_per_m2": 2.61, "asymmetry": 0.99, "isotope": "17O", "quadrupole_coupling_size_MHz": 1.61, "highest_NQR_line_MHz": 0.428}, "O2": {"Vzz_1e21_V_per_m2": -2.4, "asymmetry": 0.68, "isotope": "17O", "quadrupole_coupling_size_MHz": 1.49, "highest_NQR_line_MHz": 0.414}, "O3": {"Vzz_1e21_V_per_m2": -4.13, "asymmetry": 0.38, "isotope": "17O", "quadrupole_coupling_size_MHz": 2.56, "highest_NQR_line_MHz": 0.747}}}, "ground_state": {"method": "r²SCAN+U", "program": "dft", "energy_above_hull_meV_per_atom": 15, "magnetic_order": "antiferromagnetic"}, "notes_on_the_results": {"notes": ["By Löwdin's projections, V's d orbitals hold 3.18 electrons, and dxy + dx²−y² − (dxz + dyz)/2 − dz² is +0.54, with z along the axis of Vzz. These counts move charge from anions to cations, so they compare only between sites with like neighbours, and to about 0.03 electron. A positive imbalance makes Vzz more positive, but uneven p orbitals, which aren't counted, often outweigh it.", "Where the asymmetry is near 1, Vzz's sign and axis say little.", "The remaining notes are on the crystal's structure and ground state.", "The crystal's relaxation began in space group P1 with 10 atoms in the primitive cell, and ended within 0.03 Å of the higher symmetry of space group P-1.", "The electrons with a U may settle in several states, and this is the lowest that a search found in this cell."]}, "run_times": {"this_property": ["r²SCAN+U single point with electric field gradients (20 atoms, 224 k-points, spin-polarised): 40 s on 16 vCPUs (AMD EPYC).", "r²SCAN+U single point (20 atoms, 224 k-points, spin-polarised): 58 s on 16 vCPUs (AMD EPYC).", "Together these used 26 vCPU-minutes."]}}